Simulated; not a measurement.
{"formula": "Zr4ON3", "space_group": "Cmmm", "property": "orbital make-up of the electronic states", "method": {"name": "r²SCAN, with Löwdin's projections of the states", "program": "our DFT code", "known_error": "In our tests on 61 crystals, our DFT code and VASP agreed within 0.05 eV on a centre and 1 point on a share nine times in ten, but another choice of orbitals often changes a share by 10 to 60% of itself, and typically moves a centre by 0.1 eV, or by 0.3 for an early metal's d and 0.7 for a metal's p."}, "notes": ["Our DFT code projects the states on free atoms' orbitals, made orthogonal by Löwdin's method, and our own script averages over energy, so counts and shares are approximate.", "A shell's centre is the mean energy of the middle 80% of its filled states, over all its element's atoms, and its marks are the means around their 10% and 90% points. Its count includes its share of the bonds, so a formally empty shell has one too.", "What a shell has below the lowest energy that is counted, as in the 2s bands of N, O and F, is left out, so its count can be short.", "Energies are from the Fermi level, and states are counted down to −12 eV. A shell may have gaps between its marks, so its centre is a mean and needn't be a level. Weight in a distant band can pull a mark far out, and the centre too.", "Densities of states are of both spins, and are converged to about 5%, except beside narrow peaks and in dips. Those at the Fermi level are averaged over about 0.1 eV, so beside a steep edge they take in its tail.", "The rest of the states lies in shells that aren't named, such as most elements' outer s, or in no orbital, as between the atoms. Most metals' empty p shells aren't projected on, so their neighbours' counts and shares take in part of that weight."], "values": {"filled_shells": {"Zr 4d": {"electrons_per_atom": 2.5, "centre_eV": -4.19, "lower_mark_eV": -7.3, "upper_mark_eV": -0.5}, "O 2p": {"electrons_per_atom": 5.0, "centre_eV": -7.09, "lower_mark_eV": -8.0, "upper_mark_eV": -5.2}, "N 2p": {"electrons_per_atom": 4.1, "centre_eV": -5.63, "lower_mark_eV": -7.0, "upper_mark_eV": -4.1}}, "states_at_the_fermi_level_per_eV_per_atom": 0.34, "mean_states_per_eV_per_atom_in_ranges_from_the_fermi_level": {"−1.5 to 0 eV": 0.25, "−0.3 to 0 eV": 0.31, "0 to 0.3 eV": 0.36, "0 to 1.5 eV": 0.41}, "shares_at_the_fermi_level_percent": {"Zr 4d": 84, "N 2p": 10, "O 2p": 3, "the rest": 4}, "states_at_the_fermi_level_per_eV_per_atom_of_its_element": {"Zr 4d": 0.57, "O 2p": 0.068, "N 2p": 0.091}}, "structure": {"cell": {"a": 6.481, "b": 9.189, "c": 3.252}, "sites": [["Zr", "4g", 0.2345, 0, 0], ["Zr", "4j", 0, 0.2413, 0.5], ["O", "2c", 0.5, 0, 0.5], ["N", "2d", 0, 0, 0.5], ["N", "4e", 0.25, 0.25, 0]], "relaxed_in": "r²SCAN", "starting_structure": "a calculated one from the Alexandria database"}, "ground_state": {"method": "r²SCAN", "program": "our DFT code", "energy_above_hull_meV_per_atom": 78, "magnetic_order": "none"}, "notes_on_the_results": {"notes": ["Within 1.5 eV of the Fermi level the density of states, per eV and atom and averaged over about 0.1 eV, is highest (0.51) at +1.45 eV. Within 1.5 eV of the Fermi level it is lowest (0.22) at −1.20 eV."]}, "run_times": {"this_property": ["Our DFT code, r²SCAN single point with density of states (8 atoms, 539 k-points, 3,380-point k-mesh for the density of states): 15 s on 16 vCPUs (AMD EPYC)."]}}